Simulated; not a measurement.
{"formula": "PtS2", "space_group": "P-3m1", "property": "the paramagnet's gap, local moments and mass enhancement, from its d electrons' repulsion", "method": {"name": "DFT+DMFT, starting from the crystal as relaxed in r²SCAN+rVV10", "program": "w2dynamics 1.1.5; Quantum ESPRESSO 7.5; TRIQS 4.0.2", "settings": {"double_counting": "fixed", "kelvin": 600, "anion_u": true}, "run_in": "r²SCAN+DMFT at 600 K with a fixed double counting", "by_quantity": ["band gap: r²SCAN+DMFT at 600 K with a fixed double counting, paramagnetic"], "in_general": "Dynamical mean-field theory solves open d shells' density–density repulsion by quantum Monte Carlo, without magnetic order, spin–orbit coupling or correlations between atoms. It starts from DFT, with a fixed U lowering anions' p levels. U is from linear response (±0.5 eV), and J 70% of the atom's. Gaps are mostly within 1 eV of measurement (Fe₂O₃'s is nearly doubled), γ within about threefold. Some Mott insulators stay metallic. Its bands are r²SCAN's, or PBEsol's if that loop fails, lets a d count run away or loses a high spin. In our tests its gaps on r²SCAN's and PBEsol's bands differed by up to about 0.8 eV, either way. On r²SCAN's its γ was lower in 9 of 10 metals, typically by 15%, and so further below measurement in 8. On r²SCAN's bands over a third of the high-spin oxides of Mn, Fe and Co didn't settle, and so got no values. On PBEsol's, the fluoride MnF₂'s gap is 2 to 4 eV too narrow. Quantum ESPRESSO gives the bands and U. TRIQS gives the orbitals and lattice sums, and w2dynamics the Monte Carlo, which TRIQS repeats. Our own scripts run the loop, fit the self-energy, and derive gaps, masses and γ.", "caveats": ["A broad band may give none, though it holds many states. The gap is found from a self-energy that is continued from imaginary frequencies, so gaps that differ by under about 0.4 eV may differ only by noise.", "Hund's coupling, the double counting and the use of a U on anions were chosen here to suit measured gaps, masses and heat capacities, perhaps including this crystal's."]}, "values": {"paramagnet's_state_by_DMFT_(insulator_semimetal_bad_metal_damped_metal_or_Fermi_liquid)": "insulator", "paramagnet's_gap_by_DMFT_in_eV": 1.0, "magnetic_ions'_share_of_the_states_at_the_poorer_edge_of_the_gap_by_DMFT_taken_as_0_if_there_is_no_gap_or_a_wide_band_sets_it_in_%": 0, "mass_enhancement_by_DMFT": null, "electronic_heat_capacity_coefficient_γ_by_DMFT_per_formula_unit_in_mJ/(mol_K²)": null, "paramagnet's_largest_lasting_local_moment_along_one_axis_by_DMFT_in_μB": 0.0, "largest_instantaneous_local_moment_along_one_axis_by_DMFT_in_μB": 1.07}, "structure": {"cell": {"a": 3.552, "c": 5.127}, "sites": [["Pt", "1a", 0, 0, 0], ["S", "2d", "1/3", "2/3", 0.2391]], "relaxed_in": "r²SCAN+rVV10", "starting_structure": "a measured one from the Crystallography Open Database"}, "notes_on_the_results": {"notes": ["DFT+DMFT of the paramagnet at 600 K, by w2dynamics and TRIQS on Quantum ESPRESSO's r²SCAN bands without spin (with a GGA's pseudopotentials). The p levels are lowered by a fixed U, from linear response in other compounds: 3 eV on S. The d shells have U from linear response in PBEsol and J at 70% of the free atom's: 4.5 and 0.64 eV for Pt. Spin–orbit coupling is left out, though in Pt it can decide the state. The double counting is fixed at the bands' own d counts, which holds the shells near those, in place of the density's feedback.", "The paramagnet is an insulator, with a gap of 1.0 eV, where the bands have a gap of 1.1 eV. In their nearest 0.5 eV, the main bodies of states are 13% Pt d on the filled side and 42% Pt d on the empty one.", "Pt's d shell holds 8.46 electrons with its share of the bonds (8.42 in the bands), and that number fluctuates by ±0.84. Electrons in each orbital, lowest level first (x lies along a, and z at right angles to a and b): t₂g 1.97 × 2; t₂g (dz²) 1.97; eg 1.27 × 2.", "Pt's moment is 1.07 μB at any instant, as a root mean square along one axis, and 0.03 μB of that lasts rather than being screened. Its d states peak at about −6.5, −5.0, −3.9 and +1.6 eV from the middle of the gap. Peaks that lie over 1 eV away are rough, and may merge. A broad band may give none, though it holds many states. The gap is found from a self-energy that is continued from imaginary frequencies, so gaps that differ by under about 0.4 eV may differ only by noise."]}, "run_times": {"this_calculation": ["Quantum ESPRESSO, DFPT@PBEsol linear-response Hubbard U with its ground state (3 atoms, 1 perturbed atom, coarse k- and q-meshes): 17 s on 16 vCPUs (Intel Xeon)."]}}